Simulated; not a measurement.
{"property": "binding of a point defect to a dislocation", "host": "AlSb", "host_structure": "zinc-blende", "dislocation": "30° Shockley partial", "burgers_vector": "1/6⟨112⟩, 2.52 Å long", "line": "⟨110⟩", "glide_plane": "{111}", "core": "Al core", "form": "glide set, with its core atoms paired along the line", "defect": "Se in place of Sb", "series": ["Substitutes for Sb, and its vacancy, at the 30° Shockley partial (Al core) in AlSb, by defect", "Se in place of Sb at the dislocations of AlSb, by dislocation"], "definition": "The defect's energy in the perfect crystal less that at its best place found at the core, each over the same cell without it, so that a positive value means attraction. The defect is defined by the atoms added and removed, and may take any shape. The main value has the Fermi level at the middle of each method's own gap, and on each side the charge that HSE06 makes stable there, among those found. The cores' own bands keep their filling.", "cell": "A periodic cell of 576 atoms, 17.5 Å long along the line, has two straight dislocations of opposite sign, joined by a ribbon of intrinsic stacking fault. Each lies 21 Å from the nearest other, and the cell was strained to cancel its mean stress, except along the line. The two cores are chemically unlike, and can carry opposite charges, which shifts each one's electrostatic potential. One dislocation takes the defect.", "method": "Plane-wave PAW DFT in our DFT code, at 0 K, with no vibrations or spin–orbit coupling. Every run has a cutoff of 330 eV (the middle of its fade, and below the program's default for many elements), with our DFT code's larger frozen core for Sb, and Gaussian smearing of 0.01 eV. r²SCAN relaxed the structures, at its own lattice. The values in HSE06 and a dielectric-dependent r²SCAN hybrid (9.7% exact exchange, which is 1/ε∞ in r²SCAN) are single points on those. Each supercell's energy follows our DFT code's search for lower electronic states, magnetic ones included. The reference is a perfect supercell of 576 atoms with the same length along the line. Forces are under 0.02 eV/Å, at the k-point (¼, ¼, ¼). Charged cells have Kumagai and Oba's correction, with r²SCAN's static permittivity (a mean of 11.6), and the two cells are aligned by the potential at the atoms farthest from the cores. A charge counts only where our own test finds its carriers bound to the defect, and not spread through the cell or along a core. A carrier that only a hybrid's own relaxation would trap is missed.", "search": "At the core the learned potential PET-MAD made 68 relaxations, from unlike sites and from random leaps. At each charge of the main search another learned potential relaxed 48 starts. DFT relaxed 17 structures: the lowest of those and some sites picked for their strain or bonding, and at other charges its own lowest and some with a bond opened. The perfect crystal was searched likewise, with 5 in DFT.", "known_errors": "This kind of calculation missed its small check against measurements. In Si, r²SCAN binds neutral O 44% and neutral B 90% more strongly than measured, and neutral Au 53% more weakly, though measurements average over sites. A weaker check of sites, mostly against images of nitride alloys, passed with 9 of 10: in eight cases in GaN, AlN and diamond (four from one experiment) r²SCAN puts the solute on the observed side of the core, as its size alone would, and in GaN it picks the dislocation that gathers more Al, but not the one that gathers more Mg. Binding energies in other hosts, and the charge levels, are unchecked. In 15 repeats, a cell with 1.8 times the atoms changed r²SCAN's binding by 0.025 eV (3%) on average, and by up to 0.08 eV (20%) for a charged dopant in GaAs. In 5, a longer line changed it by 0.016 eV (1%) on average. In 29 random cases, two searches from different seeds, one twice as wide and neither with exchanges of atoms, gave main values within 0.05 eV in 25. For a vacancy and an interstitial in SiC they differed by 0.6 and 0.7 eV (19 and 66%). In 6 cases the energy at some charge differed by over 0.1 eV, so the other charges and the levels are less sure. On 67 bindings in 14 semiconductors, r²SCAN in VASP differed by 0.024 eV (2%) on average, and at most by 0.18 eV (43%), for Cu in InP. That leaves out five in which VASP ended in another spin state, and those in which it gave no value. In 58 tests of r²SCAN, PBEsol and RPBE on small cells, these settings gave forces within 0.5% of those at 600 eV with the default cores.", "doubts": ["A charged defect's binding here includes the electrostatic potential of a charged line, which depends on the distance to the other core, and in a real crystal on its screening."], "charge": {"at_the_core": 1, "in_the_perfect_crystal": 1}, "binding_energy_eV": {"r²SCAN": 0.49, "HSE06": 0.5, "dielectric-dependent r²SCAN hybrid": 0.51}, "agreement": "All find attraction. They span 0.02 eV, or 4% of their mean size.", "by_charge": {"+2": {"r²SCAN at the core": "leaves holes in a band", "r²SCAN in the perfect crystal": "not calculated"}, "+1": {"r²SCAN at the core": "4 Al at 2.57–2.62 Å, 0.0 μB", "r²SCAN in the perfect crystal": "4 Al at 2.63 Å, 0.0 μB", "binding_eV": {"r²SCAN": 0.49, "HSE06": 0.5}}, "0": {"r²SCAN at the core": "changes the other dislocation's bonds, probably by passing carriers to it", "r²SCAN in the perfect crystal": "4 Al at 2.62–2.63 Å, 1.0 μB"}, "−1": {"r²SCAN at the core": "changes the other dislocation's bonds, probably by passing carriers to it", "r²SCAN in the perfect crystal": "4 Al at 2.62–2.64 Å, 0.0 μB"}, "−3": {"r²SCAN at the core": "not calculated", "r²SCAN in the perfect crystal": "leaves electrons in a band"}}, "charge_levels": {"about": "Transitions between the charges that count, in eV above the perfect crystal's valence edge, so with no shallow, hydrogen-like ones. HSE06 has only the charges that r²SCAN makes stable, or nearly so, in or near its gap, at the core or in the crystal. The core's are given only within the window in which the clean core stays neutral, as judged by the clean array's bands and by opening a bond to trap two carriers.", "r²SCAN": {"crystal's_gap": 1.52, "in_the_perfect_crystal": {"+1/0": 1.39}, "window": [0.14, 1.0], "at_the_core": "none found", "binding_eV_with_the_Fermi_level_at_the_window's_ends": [0.49, 0.49]}, "HSE06": {"crystal's_gap": 1.79, "in_the_perfect_crystal": {"+1/0": 1.62}, "window": [0.28, 1.35], "at_the_core": "none found", "binding_eV_with_the_Fermi_level_at_the_window's_ends": [0.5, 0.5]}}, "by_place": {"about": "r²SCAN's binding at each unlike place that it relaxed, with the charge +1 there and in the perfect crystal.", "columns": ["x from the core's middle (Å)", "y", "the clean site's volume (% over the crystal's)", "nearest atoms", "binding (eV)"], "rows": [[0.1, 3.1, -0.2, "4 Al at 2.57–2.62 Å", 0.49], [0.1, 3.1, 0.3, "4 Al at 2.55–2.66 Å", 0.48], [-2.3, -0.6, -0.1, "4 Al at 2.56–2.66 Å", 0.4], [2.4, -0.6, 0.7, "4 Al at 2.57–2.67 Å", 0.37], [-1.2, 6.6, -2.4, "4 Al at 2.58–2.63 Å", 0.29], [2.3, -0.6, 9.5, "4 Al at 2.62–2.75 Å", 0.13], [9.6, -11.4, 0.0, "4 Al at 2.62–2.64 Å", -0.01, "between the dislocations"], [-0.5, -4.1, 3.7, "4 Al at 2.54–2.96 Å", -0.08]]}, "structures_in_r²SCAN": {"about": "Of the main states. Atoms are given in Å from the guest, with z along the line, and at the core y normal to {111}. The crystal's nearest neighbours are 2.68 Å apart. A Löwdin charge depends on its basis, and suits only a comparison of the two places.", "clean_core": {"period_ang": 8.74, "in_8.74_ang_of_line": {"rings_of_3_4_5_or_7_atoms": {"5": 3}, "atoms_without_their_four_usual_neighbours": {"Al bonded to 1 Al and 3 Sb": 2}}, "shortest_and_longest_bonds_ang": {"Al–Sb": [2.63, 2.77], "Al–Al": [2.62, 2.62]}, "least_and_greatest_bond_angle_deg": [86, 129]}, "at_the_core": {"ang_from_the_core's_middle": 3.1, "side": "the extra half-plane's (compressed)", "clean_site's_Voronoi_volume_percent_over_the_crystal's": -0.2, "clean_site's_neighbours": {"Al": 4}, "electron's_potential_energy_at_the_clean_site_over_the_far_atoms'_eV": 0.34, "nearest_atoms": "4 Al at 2.57–2.62 Å", "ang_off_its_site": 0.06, "host_atoms_that_moved_over_0.3_bonds": 0, "Lowdin_charge_e": -0.14, "moment_added_to_the_cell_muB": 0.0, "charge_correction_eV": 0.06, "atoms": ["Se 0.00 0.00 0.00", "Al -1.16 0.75 -2.16", "Al 2.44 0.77 -0.22", "Al -1.19 0.86 2.16", "Al 0.00 -2.50 0.79", "Sb 3.67 -0.21 1.91", "Sb -3.63 -0.18 -2.01", "Sb -1.20 3.42 -2.20", "Sb 2.10 -3.66 -0.49", "Al 0.05 -2.53 3.41", "Sb 2.51 3.42 -0.18", "Sb -1.23 3.49 2.12", "Sb 0.06 -0.03 4.30", "Sb -3.63 -0.21 2.31", "Sb -2.30 -3.72 0.26", "Sb 0.06 -0.09 -4.39", "Sb 3.67 -0.16 -2.43"]}, "in_the_perfect_crystal": {"nearest_atoms": "4 Al at 2.63 Å", "ang_off_its_site": 0.0, "host_atoms_that_moved_over_0.3_bonds": 0, "Lowdin_charge_e": -0.15, "moment_added_to_the_cell_muB": 0.0, "charge_correction_eV": 0.06, "atoms": ["Se 0.00 0.00 0.00", "Al 2.48 0.88 0.00", "Al 0.00 -2.63 0.00", "Al -1.24 0.88 -2.15", "Al -1.24 0.88 2.15", "Sb -1.24 3.55 2.15", "Sb -3.76 -0.01 2.15", "Sb -1.24 3.55 -2.16", "Sb -3.76 -0.01 -2.16", "Sb 1.26 -3.53 2.18", "Sb 1.26 -3.53 -2.18", "Sb -2.51 -3.53 0.00", "Sb 3.75 -0.01 2.18", "Sb 3.75 -0.01 -2.18", "Sb 2.49 3.55 0.00", "Sb 0.01 -0.01 -4.34", "Sb 0.01 -0.01 4.34"]}}, "run_times": ["r²SCAN relaxation of the host alone in the dipole's cell, with a search for lower electronic states, in our DFT code (576 atoms): 37 s on one H100.", "a search of a defect's sites and shapes, with the learned potential PET-MAD, 2 runs (576 atoms): 111 to 531 s each on 16 vCPUs (AMD EPYC, Intel Xeon).", "r²SCAN relaxation of the defect in the dipole's cell, with a search for lower electronic states, in our DFT code, 17 runs (576 atoms): 37 to 240 s each on one H100.", "relaxations with a learned potential, and not DFT, 8 runs (576 atoms): 4 to 9 s each on one shared H100.", "HSE06 single point of the defect in the dipole's cell, with a search for lower electronic states, in our DFT code, 2 runs (576 atoms): 75 s each on one H100.", "HSE06 single point of the host alone in the dipole's cell, with a search for lower electronic states, in our DFT code (576 atoms): 66 s on one H100.", "r²SCAN relaxation of carriers that the clean core traps, in the dipole's cell, with a search for lower electronic states, in our DFT code, 2 runs (576 atoms): 34 to 206 s each on one H100.", "HSE06 single point of carriers that the clean core traps, in the dipole's cell, with a search for lower electronic states, in our DFT code (576 atoms): 61 s on one H100.", "dielectric-dependent r²SCAN hybrid single point of the defect in the dipole's cell, with a search for lower electronic states, in our DFT code (576 atoms): 102 s on one H100.", "dielectric-dependent r²SCAN hybrid single point of the host alone in the dipole's cell, with a search for lower electronic states, in our DFT code (576 atoms): 89 s on one H100.", "r²SCAN relaxation of the host alone in the perfect supercell, with a search for lower electronic states, in our DFT code (576 atoms): 31 s on one H100.", "r²SCAN relaxation of the defect in the perfect supercell, with a search for lower electronic states, in our DFT code, 5 runs (576 atoms): 39 to 91 s each on one H100.", "HSE06 single point of the defect in the perfect supercell, with a search for lower electronic states, in our DFT code, 3 runs (576 atoms): 75 to 76 s each on one H100.", "HSE06 single point of the host alone in the perfect supercell, with a search for lower electronic states, in our DFT code (576 atoms): 67 s on one H100.", "dielectric-dependent r²SCAN hybrid single point of the defect in the perfect supercell, with a search for lower electronic states, in our DFT code (576 atoms): 102 s on one H100.", "dielectric-dependent r²SCAN hybrid single point of the host alone in the perfect supercell, with a search for lower electronic states, in our DFT code (576 atoms): 93 s on one H100."]}